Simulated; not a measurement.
{"formula": "BaMg5As4", "space_group": "P-3m1", "property": "spin–orbit splittings at the band edges", "method": {"name": "r²SCAN with spin–orbit coupling", "program": "dft", "known_error": "In our tests on 11 semiconductors with no atom heavier than tellurium, r²SCAN's split-off energies were typically 5% under the measured ones (in Carrier and Wei, arXiv:cond-mat/0403409), while its gaps are usually too narrow, and its spin splittings have had only one test against measurement (Sakano et al., arXiv:1205.3005)."}, "notes": ["The bands, and so the gap, were made self-consistent with spin–orbit coupling, with no atom moved.", "The crystal has an inversion, which with time reversal keeps every level twofold, so no band's spins are split.", "The remaining notes are on the crystal's structure and ground state.", "The gap in r²SCAN is typically 20 to 30% too narrow, by our tests."], "structure": {"cell": {"a": 4.373, "c": 14.499}, "sites": [["Ba", "1a", 0, 0, 0], ["Mg", "1b", 0, 0, 0.5], ["Mg", "2d", "1/3", "2/3", 0.2051], ["Mg", "2d", "1/3", "2/3", 0.6627], ["As", "2d", "1/3", "2/3", 0.3931], ["As", "2d", "1/3", "2/3", 0.8507]], "relaxed_in": "r²SCAN", "starting_structure": "a calculated one, made by putting other elements into a structure from the Materials Project or the Crystallography Open Database and relaxing it with the learned potential PET-OMat"}, "values": {"r²SCAN_gap_without_the_coupling_eV": 1.16, "r²SCAN_gap_with_the_coupling_eV": 1.12, "valence_top_at": "Γ", "conduction_bottom_at": "L", "valence_split_off_energy_eV": 0.28, "valence_spin_splitting_meV": 0, "valence_spin_splitting_coefficient_α_eV_Å": 0, "conduction_spin_splitting_meV": 0, "conduction_spin_splitting_coefficient_α_eV_Å": 0}, "ground_state": {"method": "r²SCAN", "program": "dft", "energy_above_hull_meV_per_atom": 27, "magnetic_order": "none"}, "notes_on_the_results": {"notes": ["Without the coupling, the valence edge at Γ has three levels within 257 meV. With it, the second pair of levels there lies 209 meV lower than the first, and the third 438 meV lower. That fits one threefold level which the crystal field has split, with a split-off energy of 278 meV, though the levels' orbitals weren't examined.", "Without the coupling, the conduction edge isn't a threefold level that lies clear of the other bands, so it gets no split-off energy."]}, "run_times": {"this_property": ["r²SCAN+SOC single point with band energies (10 atoms, 54 k-points, with a search for the band edges over many further k-points): 8 s on 16 vCPUs (AMD EPYC)."]}}